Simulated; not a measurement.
{"formula": "CeCo2Si2", "space_group": "I4/mmm", "property": "Bader charges", "method": {"name": "r²SCAN, with Bader's analysis of the density", "program": "our DFT code", "known_error": "In our tests on over 100 crystals, our DFT code's and VASP's mean charges of an element differed by 0.01 e in the median, and by about 0.3 e at most, in perchlorates, where our DFT code's match a calculation with all the electrons."}, "notes": ["A Bader charge is not an oxidation state: in a salt it's usually smaller, and in an alloy it also counts how the atoms share the space.", "Our own script averages the atoms' charges, and gives any maximum of the density on a bond between two like atoms of a non-metal or metalloid to those atoms.", "Electrons between the atoms, as in an electride, count as an atom's unless the density has a maximum there.", "The remaining notes are on the crystal's structure and ground state.", "r²SCAN leaves the 4f electron of trivalent Ce at the Fermi level, which can make an insulator a metal. A partly filled 4f shell has several states in r²SCAN, and a calculation can end in one that is up to 0.1 eV per atom above the lowest.", "r²SCAN can give a metal moments that are too large, or that the real one lacks, and can choose the wrong order."], "caution": "The crystal's structure or ground state is in some doubt; see the notes after the results.", "structure": {"cell": {"a": 4.011, "c": 9.487}, "sites": [["Ce", "2a", 0, 0, 0], ["Co", "4d", 0, 0.5, 0.25], ["Si", "4e", 0, 0, 0.3648]], "relaxed_in": "r²SCAN", "starting_structure": "a measured one from the Crystallography Open Database"}, "values": {"mean_charges_e": {"Ce": 1.53, "Co": -0.56, "Si": -0.2}, "mean_basin_volumes_Å3": {"Ce": 18.6, "Co": 13.7, "Si": 15.2}}, "ground_state": {"method": "r²SCAN", "program": "our DFT code", "energy_above_hull_meV_per_atom": 0, "magnetic_order": "ferrimagnetic"}, "notes_on_the_results": {"notes": ["The remaining notes are on the crystal's structure and ground state.", "Learned potentials relaxed some other structures of this formula and put them higher, and DFT didn't calculate them, so one may still be lower."]}, "run_times": {"this_property": ["Our DFT code, r²SCAN single point with Bader charges (5 atoms, 1,152 k-points, spin-polarised): 61 s on 4 vCPUs (AMD EPYC)."]}}